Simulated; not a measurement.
{"formula": "MgGa2SiN4", "space_group": "I-42m", "property": "point defect", "of": {"defect": "interstitial H"}, "method": {"name": "r²SCAN supercell at one k-point, searched from several starting structures in PBEsol, corrected for its size, and set against HSE06's band edges", "program": "VASP 6.6.1, with our DFT code for the band edges and the permittivity, and pydefect 0.10.1 for the correction", "known_error": "Hydrogen's levels were 0.07 eV from measured ones on average in eight semiconductors, though in wide gaps it came out deep where a shallow state is also seen; formation energies were 0.5 eV off for Schottky and Frenkel pairs, nearly all in halides, and a like calculation of neutral oxygen vacancies was 0.8 eV off."}, "notes": ["Charges from +1 to −1 were calculated, in a supercell of 80 atoms whose images lie 9.6 Å apart. There, at one mean-value k-point, away from Γ, VASP relaxed ten defect structures with PBEsol, and then, with r²SCAN, the best at each charge that the defect held. A relaxation stops, often at its first step in the second functional, once it is predicted to gain under 4 meV more in the first or 8 meV in the second, and that gain is counted. One that runs out of steps may have up to 50 meV left. The size correction (after Kumagai and Oba) uses a static permittivity of 8.8 to 9.5 by axis.", "Only its likeliest places were calculated, so a lower one may have been missed. Only the nearest neighbours are listed, so longer bonds may be left out. HSE06 often makes so wide a gap too narrow, by a few tenths of an eV or, in the widest, by over 2 eV, so levels may lie further from one edge or both than is given, and one just inside the true gap may be missed. The edges' error also passes into the formation energies of charged states, and of those with a shallow or localised carrier.", "The remaining notes are on the crystal's structure and ground state.", "The gap in r²SCAN is typically 20 to 30% too narrow, by our tests."], "caution": "Some of these results are doubtful; see the notes after them.", "structure": {"cell": {"a": 4.538, "c": 8.505}, "sites": [["Mg", "2a", 0, 0, 0], ["Ga", "4d", 0, 0.5, 0.25], ["Si", "2b", 0, 0, 0.5], ["N", "8i", 0.2211, 0.2211, 0.3793]], "relaxed_in": "r²SCAN", "starting_structure": "a calculated one from the Alexandria database"}, "values": {"host_band_gap_eV": 4.19, "stable_charges": [1, -1], "transition_levels": [{"charges": "+1/-1", "above_valence_band_eV": 3.15, "below_conduction_band_eV": 1.04}], "formation_energy_with_fermi_level_at_valence_band_top_eV": {"+1": -0.43, "-1": 5.87}, "formation_energy_with_fermi_level_in_mid_gap_eV": 1.67, "growth_for_these_energies": {"favours_the_defect": "most", "chemical_potentials_from_elements_at_0_K_eV": {"H": -0.71}, "in_equilibrium_with": ["H₂ gas at 1000 K and 1 bar"]}}, "ground_state": {"method": "r²SCAN", "program": "our DFT code", "energy_above_hull_meV_per_atom": 29, "magnetic_order": "none"}, "notes_on_the_results": {"notes": ["Aligned by the mean electrostatic potential, HSE06's valence-band top lies 0.64 eV below r²SCAN's, and its conduction-band bottom 0.23 eV above r²SCAN's, whose gap is 3.32 eV with the supercell's settings. Unless it is said below, a deep level stays put while those edges move, so its depth changes by that edge's shift.", "The level (+1/−1) takes more than one electron at once (negative U), and there the charge 0 lies 0.71 eV higher with its electron self-trapped (and its self-interaction taken out).", "At a charge of +1, it has 1 N at 1.03 Å. At a charge of −1, it has 1 Mg at 1.82 Å, 2 Ga at 1.83 Å, 1 Si at 1.86 Å and 1 N at 2.22 Å.", "These further numbers aren't settled. The distortion that traps the electron costs 1.45 eV, so that its light would peak at 2.41 eV.", "With the Fermi level at the valence-band top, the formation energy is 3.43 eV at a charge of 0. By these runs that charge is never stable.", "H₂ is taken as no richer than at 1000 K and 1 bar, and all else is at 0 K. With the Fermi level less than 0.43 eV above the valence-band top its energy is below zero, so it would form until it had pushed the Fermi level back."]}, "run_times": {"this_property": ["Our DFT code, r²SCAN single point (8 atoms, 5×5×5 k-mesh): 7 s on 4 vCPUs (AMD EPYC).", "Our DFT code, HSE06 single point with band energies (8 atoms, 75 k-points, bands at 3 k-points): 24 s on 16 vCPUs (AMD EPYC).", "Our DFT code, r²SCAN single point with band energies (8 atoms, 245 k-points, bands at 4 k-points): 8 s on 4 vCPUs (AMD EPYC).", "Our DFT code, r²SCAN DFPT Γ-point phonons, permittivity and Born charges with their ground state (8 atoms, 5×5×5 k-mesh, further k-points of its own for the field's response): 4 s on one H100 GPU.", "pydefect, finite-size charge corrections, 13 runs: 2 to 4 s each on 4 vCPUs, summing to 30 s.", "Its runs, timed or not, include those on the perfect crystal, and any on an element, but not those behind its hull of competing phases."]}}